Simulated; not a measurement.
{"formula": "Y3Au2Zn", "space_group": "P4/mmm", "property": "electric field gradients and quadrupole couplings", "method": {"name": "r²SCAN", "program": "dft", "known_error": "These runs use's own PAW data, which differ from the ground state's."}, "notes": ["The gradients are for atoms at rest. Vzz is the tensor's principal value of largest size. A coupling is the size of eQVzz/h, for the isotope's tabulated quadrupole moment Q (Stone, IAEA, INDC(NDS)-0833, 2021). A site's number counts its element's sites in the structure's order.", "Spin–orbit coupling is left out, which can move the gradients at and beside Au. In our tests it moved some heavy elements' by next to nothing, and Bi's in Bi₂Se₃ by over half."], "caution": "Some of these results are doubtful; see the notes after them.", "structure": {"cell": {"a": 3.588, "c": 10.663}, "sites": [["Y", "1a", 0, 0, 0], ["Y", "2g", 0, 0, 0.3346], ["Au", "2h", 0.5, 0.5, 0.1719], ["Zn", "1d", 0.5, 0.5, 0.5]], "relaxed_in": "r²SCAN", "starting_structure": "a calculated one from the Alexandria database"}, "values": {"sites": {"Y1": {"Vzz_1e21_V_per_m2": -0.6, "asymmetry": 0.0}, "Y2": {"Vzz_1e21_V_per_m2": 0.97, "asymmetry": 0.0}, "Au": {"Vzz_1e21_V_per_m2": -3.62, "asymmetry": 0.0, "Vzz_axis": "along c", "isotope": "197Au", "quadrupole_coupling_size_MHz": 47.9, "highest_NQR_line_MHz": 24.0}, "Zn": {"Vzz_1e21_V_per_m2": 1.49, "asymmetry": 0.0, "isotope": "67Zn", "quadrupole_coupling_size_MHz": 4.39, "highest_NQR_line_MHz": 1.32}}}, "ground_state": {"method": "r²SCAN", "program": "dft", "energy_above_hull_meV_per_atom": 23, "magnetic_order": "none"}, "notes_on_the_results": {"notes": ["By Löwdin's projections in the DFT code, Au's d orbitals hold 9.60 electrons, and dxy + dx²−y² − (dxz + dyz)/2 − dz² is 0.00, with z along the axis of Vzz. These counts move charge from anions to cations, so they compare only between sites with like neighbours, and to about 0.03 electron. A positive imbalance makes Vzz more positive, but uneven p orbitals, which aren't counted, often outweigh it.", "The gradient at Au is less sure than the known error says. Those of linear gold(I) were 11 to 38% too small, and those of square-planar gold(III) up to 1.9 mm/s off, most of all where the measured one is near zero.", "At Y1, Y2 and Zn, a coarser mesh of k-points may change the gradient by up to a quarter, or by 0.04 × 10²¹ V/m² where it is small."]}, "run_times": {"this_property": ["r²SCAN single point with electric field gradients (6 atoms, 2,890 k-points): 51 s on 4 vCPUs (Intel Xeon).", "r²SCAN single point with electric field gradients on a coarser k-mesh as a check (6 atoms, 1,296 k-points): 29 s on 4 vCPUs (Intel Xeon).", "r²SCAN single point (6 atoms, 600 k-points): 15 s on 4 vCPUs (AMD EPYC).", "Together these used 6.3 vCPU-minutes."]}}